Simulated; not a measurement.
{"formula": "Sr2ZnSi", "space_group": "Amm2", "property": "Bader charges", "method": {"name": "r²SCAN, with Bader's analysis of the density", "program": "our DFT code", "known_error": "In our tests on over 100 crystals, our DFT code's and VASP's mean charges of an element differed by 0.01 e in the median, and by about 0.3 e at most, in perchlorates, where our DFT code's match a calculation with all the electrons."}, "notes": ["A Bader charge is not an oxidation state: in a salt it's usually smaller, and in an alloy it also counts how the atoms share the space.", "Our own script averages the atoms' charges, and gives any maximum of the density on a bond between two like atoms of a non-metal or metalloid to those atoms.", "Electrons between the atoms, as in an electride, count as an atom's unless the density has a maximum there."], "caution": "The crystal's structure or ground state is in some doubt; see the notes after the results.", "values": {"mean_charges_e": {"Sr": 1.29, "Zn": -0.96, "Si": -1.62}, "mean_basin_volumes_Å3": {"Sr": 23.1, "Zn": 33.7, "Si": 39.0}}, "structure": {"cell": {"a": 4.333, "b": 4.674, "c": 11.742}, "sites": [["Sr", "2a", 0, 0, 0], ["Sr", "2b", 0.5, 0, 0.2812], ["Zn", "2a", 0, 0, 0.6894], ["Si", "2b", 0.5, 0, 0.5775]], "relaxed_in": "r²SCAN", "starting_structure": "a calculated one from the Alexandria database"}, "ground_state": {"method": "r²SCAN", "program": "our DFT code", "energy_above_hull_meV_per_atom": 46, "magnetic_order": "ferromagnetic", "kind_of_order_is_decided_in_this_method": false}, "notes_on_the_results": {"notes": ["The remaining notes are on the crystal's structure and ground state.", "Another structure of this formula, one from Alexandria in space group P2_1/m, lies 17 meV per atom below the crystal.", "The magnetic order is undecided, since no order with opposed spins was tried. DFT often gives a metal weak moments that the real one lacks, so this one's may not be real."]}, "run_times": {"this_property": ["Our DFT code, r²SCAN single point with Bader charges (4 atoms, 1,760 k-points, spin-polarised): 46 s on 16 vCPUs (Intel Xeon)."]}}